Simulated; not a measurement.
{"formula": "AuRh(SO4)2", "space_group": "C2/m", "property": "relaxed structure and formation energy", "method": {"name": "r²SCAN", "program": "dft", "known_error": "On oxides and halides in our tests, it missed measured formation enthalpies by 0.07 eV per atom and volumes by 1% on average. Its competing phases and elements may have used one too. Put on one zero, their energies agreed within 0.13 meV per atom in nine of ten, but about one magnetic run in fifty ended in another state."}, "notes": ["A learned potential took the relaxation's first steps, and DFT finished it. No distortion of lower symmetry was looked for, except any that an order of spins or orbitals brings, so the crystal may be unstable against one.", "The values with spin–orbit coupling rest on a further run, with no atom moved. All the others leave it out.", "The hull is built from a list of measured and predicted phases of these elements, in the same method. Most of those were relaxed by a learned potential and then loosely by DFT, which in a few left the potential's cell as it was.", "In our tests the cohesive energies of 22 transition metals missed by 0.4 eV per atom on average, and a compound carries its elements' errors in proportion.", "A label such as O1 counts that element's sites, in the structure's order.", "The formation energy is relative to fcc Au, fcc Rh, orthorhombic S₈ and O₂ molecules.", "Our list of phases has no other structure of this formula, so none was compared.", "In our tests on compounds of Rh, Ir, Pd, Pt or Au with oxygen or a halogen, the gap in r²SCAN was typically 30 to 50% narrower than HSE06's, which may itself be too wide.", "With spin–orbit coupling a gap in r²SCAN is usually too narrow, so it needn't be nearer the real one than the gap without."], "structure": {"cell": {"a": 8.079, "b": 5.206, "c": 8.03, "beta": 98.53}, "sites": [["Au", "2a", 0, 0, 0], ["Rh", "2c", 0, 0, 0.5], ["S", "4i", 0.3324, 0, 0.3069], ["O", "4i", 0.2349, 0, 0.1384], ["O", "4i", 0.2383, 0, 0.4507], ["O", "8j", 0.0578, 0.268, 0.6831]], "relaxed_in": "r²SCAN", "before_relaxation": {"source": "a calculated one from the Alexandria database", "space_group": "C2/m", "cell": {"a": 8.283, "b": 5.252, "c": 8.188, "beta": 99.35}, "sites": [["Au", "2a", 0, 0, 0], ["Rh", "2c", 0, 0, 0.5], ["S", "4i", 0.3269, 0, 0.3066], ["O", "4i", 0.233, 0, 0.1375], ["O", "4i", 0.2337, 0, 0.4464], ["O", "8j", 0.065, 0.2678, 0.6828]]}}, "values": {"formation_energy_eV_per_atom": -1.013, "energy_above_hull_meV_per_atom": 67, "cohesive_energy_eV_per_atom": 4.14, "band_gap_eV": 1.36, "gap_is_direct": true, "least_direct_gap_eV": 1.36, "density_g_per_cm3": 4.89, "volume_Å3_per_atom": 13.92, "magnetic_order": "none", "formation_energy_with_spin_orbit_eV_per_atom": -1.006, "band_gap_with_spin_orbit_eV": 1.21, "least_direct_gap_with_spin_orbit_eV": 1.22, "dimensions_of_bonding": 3, "is_polar": false, "nearest_neighbours_Å": {"S–O": 1.46, "Rh–O": 2.02, "Au–O": 2.05}, "neighbours": {"Au": "2 O at 2.05 Å (180° apart) [4 more O at 3.00 Å]", "Rh": "6 O (2 at 2.02 and 4 at 2.03 Å) [RhO₆ octahedron, angles 87 to 93°]", "S": "4 O (1 at 1.46, 1 at 1.47 and 2 at 1.49 Å)", "O1": "1 S at 1.46 Å and 1 Au at 2.05 Å (S–O–Au 146°)", "O2": "1 S at 1.47 Å and 1 Rh at 2.02 Å (S–O–Rh 140°)", "O3": "1 S at 1.49 Å and 1 Rh at 2.03 Å (S–O–Rh 132°)"}, "lowest_mixture_of_other_formulas": [{"formula": "Rh2(SO4)3", "space_group": "R-3", "share_of_atoms": 0.708, "formation_energy_eV_per_atom": -1.198, "structure_is_from": "OQMD"}, {"formula": "AuSO4", "space_group": "Pbca", "share_of_atoms": 0.25, "formation_energy_eV_per_atom": -0.924, "structure_is_from": "the Materials Project"}, {"formula": "Au", "share_of_atoms": 0.042}], "energy_above_that_mixture_meV_per_atom": 67}, "notes_on_the_results": {"notes": ["Through its 6 O, Rh shares corners with 6 S. Through its 4 O, S shares corners with 3 Rh. That count leaves out Au.", "No moments survive from a start with parallel spins.", "The band gap is direct, at the zone-boundary point k = (0.5, 0.5, 0). The valence bands are as high at a point near k = (0.09, 0.53, −0.03), to within 0.01 eV. Here k is in the reciprocal axes of the conventional cell."]}, "run_times": {"relaxation_and_ground_state": ["The learned potential PET-MAD, first guess at the structure, which DFT may not use (12 atoms): 13 s on 4 vCPUs (Intel Xeon).", "r²SCAN single point, 3 runs (12 atoms): from 8 s (32 k-points) to 16 s (256 k-points) on 4 vCPUs (AMD EPYC), summing to 37 s.", "r²SCAN relaxation (12 atoms, 64 k-points, 8 steps): 20 s on 4 vCPUs (AMD EPYC).", "r²SCAN single point with band energies (12 atoms, 64 k-points, bands at 107 k-points): 8 s on 16 vCPUs (AMD EPYC).", "r²SCAN single point with band energies, 2 runs (12 atoms, 64 k-points): 11 s (bands at 22 k-points) and 11 s (bands at 15 k-points) on 4 vCPUs (AMD EPYC).", "r²SCAN+SOC single point with band energies, 2 runs (12 atoms, 32 k-points): 8 s (with a search for the band edges over many further k-points) and 9 s (bands at 11 k-points) on 16 vCPUs (AMD EPYC).", "Together these used 13 vCPU-minutes."]}}